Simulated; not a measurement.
{"material": "amorphous Si₁₉Sn₁₄Te₆₇", "family": "selector and phase-change alloys", "design": {"base": "Te", "second": "Si", "second_percent": 19, "third": "Sn", "third_percent": 14, "fourth": null, "fourth_percent": 0}, "nominal_atomic_percent": {"Si": 19.0, "Sn": 14.0, "Te": 67.0}, "method": "One cell of this glass, which learned potentials quenched from the melt and DFT then relaxed. One cell's values scatter about the glass's. The melts were cooled under a load, which was chosen to bring six trial glasses near their measured densities. So fast a quench leaves more disorder than a real glass has, and the composition may really crystallise or unmix. The cells were relaxed in r²SCAN+rVV10 at one k-point, without spin, first by VASP and then more tightly by our DFT code, which moved this cell's atoms by up to 0.87 Å. The density, the neighbours, the spectrum and HSE06's levels are our DFT code's, of the cells as it left them. The moduli, the formation energy and any dielectric constant are VASP's, of the cells as VASP had left them. A cell counts as relaxed if no force is over 0.15 eV/Å. A learned potential proposes how the ions follow a strain or a field, and directions in which it slides are pinned. That can leave one cell's modulus a fifth too high. The moduli are Voigt's averages, an upper bound. Neighbours are counted within 0.4 Å of the sum of their covalent radii but not across four-membered rings, and their means are over the atoms. The mean bond length averages each kind of bond's median. The formation energy is from the elements' crystals and molecules, whose runs had their own cutoff and k-meshes, with no correction. The electrons' responses are plain r²SCAN's. The spectrum is our DFT code's, of independent electrons on a 2×2×2 mesh, with the empty bands raised by HSE06's shift. Tauc's line is fitted where α is 100,000 to 400,000 per cm. The index is at 1550 nm, from that spectrum alone. The index leaves out the defects' absorption, below the Tauc gap or under 0.25 eV in r²SCAN. From that cut up to the foot of the range of Tauc's fit, or to 0.2 eV above the cut if that is higher, ε₂ is capped by a curve of Tauc's form, (1 − cut/E)², which is scaled to meet the spectrum there, so that ε₂ falls to zero with no step. That shape is a choice. The cut, and the share of ε₂ that the cap keeps, are the whole glass's. A nearly gapless cell's index can be a fifth from the others'. In plain r²SCAN this cell's gap is 0.28 eV at Γ, but 0.14 eV on the spectrum's mesh, so a gap at Γ overstates its band gap.", "check_against_measurements": {"summary": "Against measurements on chalcogenide films and glasses, this method's mean error, and its root-mean-square error in a change, were: density 3% low and 4% (32 cases, and 1 with no value); Young's modulus 14% low and 20% (32 cases); index 7% high and 11% (18 cases); dielectric constant κ 4% high and 24% (8 cases, and 2 with no value); Tauc gap 22% low and 29% (27 cases). Over amorphous materials of all sorts, they were 1% high and 2% for 50 bond lengths, and 1% high and 13% for 53 coordination numbers. Between like materials the Tauc gap did no better than predicting no change. There were too few cases to judge dielectric constant κ. No formation energy or thermal conductivity was compared. The check didn't have the cap on the spectrum, or our DFT code's relaxation, spectra and levels, so the errors with those are untested.", "properties": {"density": {"bar": "met", "least_change_taken_as_resolved": "10%"}, "Young's modulus": {"bar": "missed, with an error in a change of 20%, against a bar of 13% and 44% for predicting no change", "least_change_taken_as_resolved": "22%"}, "refractive index": {"bar": "missed, with an error in a change of 11%, against a bar of 3.5% and 22% for predicting no change", "least_change_taken_as_resolved": "13%"}, "mean bond length": {"bar": "missed, with an error in a change of 2.7% among films, against a bar of 2% and 22% for predicting no change", "least_change_taken_as_resolved": "4%"}, "mean coordination number": {"bar": "missed, with an error in a change of 13% (15% among films), against a bar of 10% and 69% for predicting no change", "least_change_taken_as_resolved": "17%"}}, "failed": {"Tauc gap, between like materials": "an error in a change of 29%, against a bar of 9% and 24% for predicting no change"}}, "atoms_in_the_cell": {"Si": 19, "Sn": 14, "Te": 67}, "density_g_per_cm3": 5.05, "youngs_modulus_gpa": null, "mean_coordination": 2.68, "mean_bond_length_angstrom": 2.719, "formation_energy_ev_per_atom": -0.033, "refractive_index": 3.588, "tauc_gap_ev": 0.906, "bulk_modulus_gpa": null, "shear_modulus_gpa": null, "hse06_gap_between_levels_at_gamma_ev": 0.469, "failures": ["It gave no response to a field. As VASP had left it, its gap in r²SCAN is under 0.25 eV, which is too narrow for a finite field."], "structure_from_the_learned_potential": {"cubic_cell_side_angstrom": 15.158, "positions_angstrom": {"Si": [[9.739, 10.054, 12.945], [2.219, 8.77, 3.882], [5.079, 0.565, 14.721], [8.604, 10.227, 3.702], [11.015, 11.953, 4.947], [1.494, 9.708, 5.898], [12.13, 13.929, 7.972], [10.018, 2.052, 14.935], [7.401, 2.801, 5.062], [0.79, 6.162, 6.11], [7.793, 8.082, 0.636], [13.435, 5.351, 10.966], [10.815, 3.805, 11.995], [2.685, 1.166, 12.534], [5.643, 5.98, 10.369], [8.488, 1.426, 1.399], [0.751, 8.788, 2.046], [8.379, 6.422, 4.007], [14.453, 4.963, 2.826]], "Sn": [[1.927, 12.767, 2.563], [12.487, 0.799, 5.005], [0.086, 1.761, 9.438], [13.031, 11.665, 11.603], [9.166, 12.051, 9.751], [4.448, 9.714, 0.192], [4.068, 5.074, 13.566], [13.092, 5.772, 14.704], [4.821, 2.506, 9.94], [2.908, 12.583, 8.688], [0.378, 10.728, 14.115], [5.271, 11.238, 6.123], [5.851, 9.954, 12.161], [7.177, 6.093, 6.994]], "Te": [[3.988, 10.328, 3.048], [9.607, 6.809, 1.851], [13.599, 4.903, 8.519], [7.019, 8.489, 4.685], [2.868, 12.654, 14.942], [2.73, 1.413, 15.054], [3.162, 13.311, 5.638], [10.873, 9.813, 10.677], [0.922, 14.744, 11.567], [7.736, 7.214, 9.678], [2.886, 6.449, 4.711], [2.341, 3.441, 11.523], [1.929, 8.253, 15.031], [12.299, 4.091, 1.953], [10.029, 5.837, 5.755], [14.92, 11.16, 9.455], [0.687, 4.769, 14.511], [9.634, 2.016, 10.77], [6.453, 4.183, 11.926], [5.031, 0.208, 12.164], [3.336, 9.535, 7.595], [8.585, 14.161, 0.858], [6.315, 2.502, 0.651], [8.493, 3.378, 7.317], [1.511, 9.937, 11.196], [12.365, 1.346, 0.443], [6.689, 10.072, 9.262], [14.907, 14.014, 14.167], [5.574, 6.996, 0.875], [14.343, 4.405, 5.237], [14.322, 14.969, 7.235], [11.801, 14.065, 10.442], [5.857, 12.869, 8.558], [13.821, 7.361, 2.264], [12.31, 13.502, 3.516], [14.732, 11.019, 1.934], [7.817, 10.545, 1.287], [1.273, 5.103, 8.38], [10.997, 6.015, 10.817], [11.281, 10.319, 14.898], [9.732, 4.419, 14.186], [12.043, 11.492, 7.242], [14.634, 8.314, 6.439], [1.788, 1.45, 4.609], [10.315, 0.008, 6.843], [3.482, 11.865, 11.612], [8.205, 12.032, 12.61], [9.076, 0.472, 13.177], [0.244, 0.177, 2.803], [4.141, 1.735, 3.167], [3.971, 7.34, 11.636], [0.035, 6.793, 11.876], [13.273, 3.259, 12.43], [2.716, 0.538, 8.882], [1.467, 4.193, 1.935], [13.258, 8.804, 13.496], [11.033, 9.653, 3.884], [8.34, 7.932, 13.3], [5.584, 1.166, 5.719], [8.507, 12.414, 4.962], [12.176, 14.147, 14.005], [5.629, 13.472, 0.539], [6.388, 4.78, 3.864], [0.644, 12.069, 5.622], [7.04, 1.133, 8.395], [4.569, 4.986, 8.288], [9.378, 2.034, 3.685]]}}, "structure_relaxed_by_dft": {"cubic_cell_side_angstrom": 15.23, "positions_angstrom": {"Si": [[9.856, 10.084, 13.021], [2.196, 8.75, 4.024], [5.159, 0.635, 14.83], [8.65, 10.259, 3.711], [11.065, 12.012, 4.848], [1.451, 9.61, 6.088], [12.218, 14.032, 7.754], [10.068, 2.124, 14.991], [7.404, 2.912, 5.074], [0.739, 5.992, 6.084], [7.887, 8.135, 0.617], [13.58, 5.084, 10.797], [10.862, 3.742, 11.982], [2.67, 1.191, 12.704], [5.703, 6.031, 10.398], [8.531, 1.571, 1.411], [0.786, 8.909, 2.152], [8.402, 6.455, 4.006], [14.551, 5.184, 2.636]], "Sn": [[2.036, 12.974, 2.704], [12.265, 0.85, 4.803], [14.624, 1.051, 9.652], [13.073, 11.829, 11.831], [9.094, 12.043, 9.91], [4.568, 9.768, 0.34], [4.082, 5.015, 13.614], [13.117, 5.793, 14.417], [4.611, 2.598, 9.911], [3.035, 12.817, 8.948], [0.459, 10.849, 14.276], [5.129, 11.268, 6.201], [5.93, 9.992, 12.312], [7.233, 6.204, 7.054]], "Te": [[3.993, 10.3, 3.214], [9.679, 6.838, 1.863], [13.884, 3.981, 8.516], [7.059, 8.531, 4.668], [2.961, 12.753, 15.213], [2.805, 1.471, 15.216], [2.796, 13.208, 5.817], [10.991, 9.906, 10.741], [0.908, 14.694, 12.05], [7.809, 7.272, 9.759], [2.864, 6.404, 4.762], [2.294, 3.465, 11.609], [2.006, 8.39, 15.214], [12.434, 4.285, 1.661], [10.04, 5.846, 5.79], [15.1, 11.33, 9.805], [0.806, 5.1, 14.299], [9.624, 1.921, 10.878], [6.414, 4.088, 11.826], [5.024, 0.279, 12.276], [3.369, 9.511, 7.724], [8.648, 14.346, 1.025], [6.37, 2.618, 0.616], [8.478, 3.425, 7.383], [1.604, 9.974, 11.472], [12.422, 1.409, 0.385], [6.69, 10.229, 9.327], [14.915, 14.06, 14.524], [5.665, 7.041, 0.848], [14.249, 4.484, 5.008], [14.341, 15.138, 6.89], [12.178, 14.28, 10.242], [5.93, 13.015, 8.642], [13.866, 7.576, 2.159], [12.238, 13.592, 3.335], [14.975, 11.223, 2.136], [7.938, 10.603, 1.265], [1.373, 4.615, 8.144], [11.153, 5.796, 10.554], [11.499, 10.219, 14.932], [9.793, 4.484, 14.154], [12.115, 11.565, 7.122], [14.731, 8.124, 6.649], [1.842, 1.6, 4.664], [10.256, 15.178, 6.734], [3.582, 11.934, 11.855], [8.318, 12.083, 12.78], [9.133, 0.429, 13.334], [0.336, 0.149, 2.933], [4.152, 1.877, 3.164], [4.099, 7.372, 11.779], [0.073, 6.692, 11.458], [13.315, 3.222, 12.557], [2.598, 0.492, 9.105], [1.478, 4.417, 1.709], [13.489, 8.968, 13.39], [11.088, 9.679, 3.854], [8.432, 7.974, 13.355], [5.593, 1.249, 5.646], [8.549, 12.434, 5.001], [12.224, 14.305, 13.942], [5.758, 13.618, 0.627], [6.364, 4.894, 3.902], [0.358, 11.892, 6.05], [6.864, 1.312, 8.491], [4.578, 5.081, 8.289], [9.433, 2.387, 3.629]]}}, "structure_as_vasp_had_left_it": {"cubic_cell_side_angstrom": 15.23, "positions_angstrom": {"Si": [[9.834, 10.065, 12.999], [2.204, 8.828, 3.972], [5.126, 0.606, 14.796], [8.633, 10.279, 3.704], [11.046, 12.034, 4.919], [1.408, 9.697, 6.012], [12.166, 13.984, 7.972], [10.047, 2.068, 15.013], [7.447, 2.893, 5.068], [0.82, 6.098, 6.083], [7.85, 8.139, 0.612], [13.529, 5.178, 10.875], [10.851, 3.735, 12.033], [2.679, 1.206, 12.641], [5.708, 6.046, 10.42], [8.511, 1.505, 1.423], [0.76, 8.905, 2.112], [8.409, 6.461, 3.988], [14.603, 5.14, 2.687]], "Sn": [[2.012, 12.907, 2.626], [12.347, 0.853, 5.055], [0.067, 1.597, 9.603], [13.05, 11.691, 11.827], [9.289, 12.136, 9.849], [4.531, 9.762, 0.26], [4.172, 5.09, 13.679], [13.103, 5.665, 14.547], [4.651, 2.61, 9.915], [2.966, 12.745, 8.845], [0.332, 10.722, 14.127], [5.155, 11.262, 6.218], [5.945, 10.053, 12.238], [7.234, 6.204, 7.032]], "Te": [[4.017, 10.341, 3.125], [9.681, 6.882, 1.85], [13.784, 4.456, 8.483], [7.058, 8.532, 4.672], [2.928, 12.702, 15.118], [2.757, 1.432, 15.16], [2.821, 13.218, 5.725], [10.963, 9.826, 10.721], [0.946, 14.739, 11.776], [7.794, 7.3, 9.739], [2.951, 6.526, 4.775], [2.316, 3.497, 11.608], [1.964, 8.37, 15.158], [12.454, 4.199, 1.829], [10.068, 5.846, 5.75], [14.985, 11.239, 9.714], [0.811, 5.003, 14.367], [9.598, 1.943, 10.888], [6.451, 4.148, 11.892], [5.035, 0.281, 12.233], [3.268, 9.601, 7.738], [8.606, 14.287, 1.02], [6.344, 2.57, 0.629], [8.538, 3.455, 7.36], [1.542, 9.89, 11.346], [12.392, 1.345, 0.446], [6.674, 10.175, 9.292], [14.977, 14.111, 14.315], [5.632, 7.016, 0.86], [14.481, 4.403, 5.065], [14.335, 15.103, 7.249], [11.85, 14.042, 10.453], [5.868, 12.977, 8.62], [13.87, 7.523, 2.22], [12.284, 13.648, 3.498], [14.919, 11.198, 2.042], [7.878, 10.606, 1.268], [1.352, 4.913, 8.276], [11.088, 5.85, 10.695], [11.452, 10.189, 14.921], [9.815, 4.45, 14.231], [12.109, 11.543, 7.183], [14.689, 8.187, 6.513], [1.858, 1.494, 4.633], [10.252, 15.147, 6.879], [3.488, 11.883, 11.753], [8.366, 12.107, 12.701], [9.081, 0.424, 13.325], [0.277, 0.088, 2.938], [4.164, 1.734, 3.117], [4.112, 7.401, 11.804], [0.055, 6.734, 11.634], [13.323, 3.192, 12.521], [2.769, 0.609, 8.766], [1.555, 4.439, 1.776], [13.399, 8.745, 13.409], [11.081, 9.726, 3.855], [8.361, 7.982, 13.345], [5.618, 1.264, 5.698], [8.522, 12.442, 5.022], [12.268, 14.179, 14.119], [5.698, 13.558, 0.55], [6.401, 4.859, 3.875], [0.332, 11.979, 5.944], [6.908, 1.335, 8.468], [4.59, 5.106, 8.305], [9.45, 2.245, 3.658]]}}, "notes_on_the_results": {"why_null": "Values of youngs_modulus_gpa, bulk_modulus_gpa and shear_modulus_gpa that aren't known to be sound are left out."}, "run_times": ["melt and quench on a learned NEP in LAMMPS, and an anneal on PET-MAD-S 1.6, 6 runs (100 atoms): 699 to 841 s each on 4 vCPUs (AMD EPYC, Intel Xeon).", "r²SCAN+rVV10 relaxation in our DFT code, 6 runs (100 atoms): 59 to 232 s each on 8 vCPUs (AMD EPYC).", "r²SCAN optical spectrum and HSE06 levels in our DFT code, 6 runs (100 atoms): 102 to 318 s each on 16 vCPUs (AMD EPYC, Intel Xeon)."]}